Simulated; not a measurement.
{"formula": "BaSr3Zr4O12", "space_group": "Pm", "property": "dielectric response", "method": {"name": "r²SCAN perturbation theory, at 0 K", "program": "dft", "known_error": "In our tests against measurements, in r²SCAN, electronic permittivities under 5, in transition metals' compounds, were typically 10% off (4 crystals), and static ones from 20 to 40 were 16% off (20, mostly measured at room temperature)."}, "notes": ["The indices and the reflectance, at normal incidence, hold well below the gap and above the vibrations, and the polarisability is by Clausius and Mossotti's relation. A single permittivity is a mean over directions, and the single index and the reflectance follow from the mean electronic permittivity. The principal indices are listed lowest first, and the birefringence is their spread.", "Tensors have x along a and y in the plane of a and b, and a Born tensor is that of the atom at its site's listed position, with a row for each direction of the field. An element's sites are numbered in the structure's order.", "The listed frequencies are harmonic, at Γ and transverse, with each degenerate set given once. Stability away from Γ wasn't calculated.", "The static permittivity is for a cell that keeps its shape, so it leaves out any part from a piezoelectric strain.", "The remaining notes are on the crystal's structure and ground state.", "The gap in r²SCAN is typically 20 to 30% too narrow, by our tests."], "values": {"static_permittivity": 39.6, "electronic_permittivity": 4.31, "ionic_permittivity": 35.3, "refractive_index": 2.08, "principal_refractive_indices": [2.072, 2.073, 2.083], "birefringence": 0.01, "reflectance_below_the_gap": 0.122, "electronic_polarisability_Å3_per_formula_unit": 35.4, "static_permittivity_tensor": [[35.8, 0, 3.1], [0, 40.8, 0], [3.1, 0, 42.1]], "electronic_permittivity_tensor": [[4.34, 0, -0.01], [0, 4.3, 0], [-0.01, 0, 4.3]], "born_charges_e": [{"site": "Ba", "mean": 2.65, "tensor": [[2.74, 0, 0.1], [0, 2.61, 0], [0.09, 0, 2.6]]}, {"site": "Sr1", "mean": 2.49, "tensor": [[2.56, 0, -0.16], [0, 2.41, 0], [-0.15, 0, 2.51]]}, {"site": "Sr2", "mean": 2.51, "tensor": [[2.57, 0, -0.1], [0, 2.46, 0], [-0.12, 0, 2.48]]}, {"site": "Sr3", "mean": 2.48, "tensor": [[2.51, 0, 0.07], [0, 2.5, 0], [0.1, 0, 2.43]]}, {"site": "Zr1", "mean": 5.89, "tensor": [[5.96, 0.36, 0.2], [-0.24, 5.89, -0.19], [-0.18, -0.02, 5.82]]}, {"site": "Zr2", "mean": 5.9, "tensor": [[5.87, -0.38, -0.25], [0.3, 5.9, -0.01], [0.13, -0.1, 5.92]]}, {"site": "O1", "mean": -2.83, "tensor": [[-2.16, 0, 0], [0, -4.53, 0], [0.05, 0, -1.79]]}, {"site": "O2", "mean": -2.79, "tensor": [[-1.95, 0, -0.02], [0, -4.46, 0], [-0.05, 0, -1.98]]}, {"site": "O3", "mean": -2.82, "tensor": [[-1.95, 0, 0.01], [0, -4.72, 0], [-0.04, 0, -1.78]]}, {"site": "O4", "mean": -2.8, "tensor": [[-1.97, 0, 0.03], [0, -4.65, 0], [0.07, 0, -1.79]]}, {"site": "O5", "mean": -2.84, "tensor": [[-3.29, -0.06, 1.37], [-0.05, -1.95, -0.12], [1.37, -0.09, -3.28]]}, {"site": "O6", "mean": -2.8, "tensor": [[-3.23, -0.01, -1.29], [0, -1.9, -0.02], [-1.33, -0.02, -3.28]]}, {"site": "O7", "mean": -2.79, "tensor": [[-3.24, 0.02, -1.33], [0, -1.88, -0.07], [-1.34, -0.06, -3.25]]}, {"site": "O8", "mean": -2.8, "tensor": [[-3.25, 0.05, 1.34], [0.03, -1.88, -0.02], [1.38, -0.02, -3.27]]}], "infrared_active_frequencies_cm-1": [79, 81, 87, 89, 98, 107, 111, 120, 120, 123, 128, 129, 132, 134, 145, 147, 152, 157, 196, 198, 204, 208, 210, 212, 226, 228, 236, 243, 253, 261, 268, 288, 299, 302, 307, 312, 316, 322, 358, 374, 385, 391, 402, 429, 456, 457, 474, 486, 489, 494, 506, 537, 541, 545, 718, 763, 791], "permittivity_that_each_adds": [0.64, 0.84, 0.84, 0.6, 1.51, 2.0, 0.26, 0.55, 0.21, 0.12, 0.1, 3.51, 0.07, 1.92, 0.0, 1.91, 0.06, 0.13, 2.83, 0.81, 1.19, 3.95, 1.91, 3.72, 0.59, 0.4, 0.0, 0.97, 0.38, 0.29, 0.02, 0.0, 0.21, 0.0, 0.18, 0.08, 0.32, 0.25, 0.01, 0.0, 0.0, 0.0, 0.0, 0.0, 0.0, 0.01, 0.0, 0.19, 0.66, 0.43, 0.58, 0.0, 0.0, 0.0, 0.01, 0.0, 0.0], "other_optical_frequencies_cm-1": [], "highest_polar_longitudinal_frequency_cm-1": 791}, "structure": {"cell": {"a": 5.845, "b": 8.259, "c": 5.862, "beta": 90.18}, "sites": [["Ba", "1a", 0.0002, 0, 0.0014], ["Sr", "1a", 0.4896, 0, 0.4873], ["Sr", "1b", 0.4981, 0.5, 0.5337], ["Sr", "1b", 0.9905, 0.5, 0.0411], ["Zr", "2c", 0.4952, 0.2531, 0.0117], ["Zr", "2c", 0.9963, 0.2524, 0.5154], ["O", "1a", 0.5437, 0, 0.0366], ["O", "1a", 0.9279, 0, 0.5099], ["O", "1b", 0.064, 0.5, 0.5087], ["O", "1b", 0.4231, 0.5, 0.9853], ["O", "2c", 0.2226, 0.2294, 0.2386], ["O", "2c", 0.2803, 0.2126, 0.7285], ["O", "2c", 0.7212, 0.2909, 0.2878], ["O", "2c", 0.7764, 0.2862, 0.7926]], "relaxed_in": "r²SCAN", "starting_structure": "a calculated one from the Materials Project"}, "ground_state": {"method": "r²SCAN", "program": "dft", "energy_above_hull_meV_per_atom": 9, "magnetic_order": "none"}, "notes_on_the_results": {"notes": ["Of the 35.3 that the ions add to the mean permittivity, 3.95 comes from the vibration at 208 cm⁻¹ (kinetic energy 56% O and 42% Zr), 3.72 from that at 212 cm⁻¹ (55% O and 42% Zr) and 3.51 from that at 129 cm⁻¹ (31% Ba, 28% O, 28% Sr and 13% Zr). The lowest vibration that adds 0.1 or more is at 79 cm⁻¹ (56% Sr and 34% O), and adds 0.64. The polar vibrations' mean frequency, weighted by what each adds and taken over inverse squares, is 146 cm⁻¹.", "The lowest optical vibration's kinetic energy is 56% Sr and 34% O, and the highest one's 100% O."]}, "run_times": {"this_property": ["r²SCAN DFPT Γ-point phonons, permittivity and Born charges with their ground state (20 atoms, 36 k-points, further k-points of its own for the field's response): 72 s on 16 vCPUs (AMD EPYC)."]}}